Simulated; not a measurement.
{"formula": "As2O3", "space_group": "P2_1/c", "property": "relaxed structure and ground state", "method": {"name": "B3LYP", "program": "dft", "in_general": "The crystal is relaxed with density functional theory in a plane-wave PAW code, using B3LYP, a hybrid functional that was fitted to molecules, with a fifth of exact exchange, with spin. DFT starts from a learned potential's guess (PET-MAD or PET-OMat) where that lies near the starting structure, and from the starting structure too where the guess goes far. A few collinear magnetic orders are tried wherever a moment survives, and the relaxation keeps the starting symmetry unless such an order lowers it. All this is at 0 K, for perfectly ordered crystals, without zero-point energy, spin–orbit coupling, a Hubbard U or long-range dispersion forces. Here r²SCAN relaxes each crystal first and searches its magnetic orders. B3LYP then relaxes it again on a coarser k-mesh, and its energy is corrected to the usual mesh by the change that r²SCAN shows between the two. In HSE06, where we tested it, that leaves an error of about 2 meV per atom in an insulator, and up to 20 in a metal. Where both functionals give a crystal no moments and a gap of over 0.15 eV, and r²SCAN shows that the coarser mesh displaces its structure, that is corrected in the same way."}, "caution": "Some of these results are doubtful; see the notes after them.", "structure": {"cell": {"a": 4.726, "b": 19.289, "c": 7.213, "beta": 127.42}, "sites": [["As", "4e", 0.1429, 0.1836, 0.1223], ["As", "4e", 0.2958, 0.1489, 0.7478], ["O", "4e", -0.0279, 0.6538, 0.6536], ["O", "4e", 0.1517, 0.2252, 0.5715], ["O", "4e", 0.3077, 0.6777, 0.4761]], "relaxed_in": "B3LYP", "starting_structure": "a measured one from the Crystallography Open Database", "before_relaxation": {"space_group": "P2_1/c", "cell": {"a": 4.53, "b": 12.99, "c": 6.698, "beta": 128.56}, "sites": [["As", "4e", 0.1459, 0.1496, 0.1416], ["As", "4e", 0.2846, 0.1017, 0.7423], ["O", "4e", 0.01, 0.6025, 0.6613], ["O", "4e", 0.1271, 0.219, 0.5647], ["O", "4e", 0.3156, 0.6381, 0.4608]]}}, "values": {"volume_Å3_per_atom": 26.11, "density_g_per_cm3": 2.52, "formation_energy_eV_per_atom": -1.255, "band_gap_eV": 5.97, "least_direct_gap_eV": 5.97, "magnetic_order": "none"}, "measured": ["Measured at an unlisted temperature: a = 4.530 Å, b = 12.990 Å, c = 6.698 Å and β = 128.56° (Pertlik, Monatshefte für Chemie - Chemical Monthly, 1978; COD 9009693). The relaxed volume is 69.4% larger. In the measured cell, the relaxed fractional coordinates put every atom within 0.69 Å of its measured place."], "notes_on_the_results": {"notes": ["Relaxed As₂O₃: space group P2_1/c, 20 atoms in the primitive cell, 26.11 Å³ per atom, 2.52 g/cm³", "Neighbours: As1 has 3 O (1 at 1.79, 1 at 1.80 and 1 at 1.81 Å) [AsO₃ trigonal pyramid]. As2 has 3 O (2 at 1.79 and 1 at 1.80 Å) [AsO₃ trigonal pyramid]. O1 has 2 As at 1.79 and 1.81 Å (130° apart). O2 has 2 As at 1.79 and 1.80 Å (135° apart). O3 has 2 As at 1.79 and 1.80 Å (130° apart).", "The strongest bonds, judged by their lengths, form layers, and the shortest contact between those is O–O at 6.40 Å.", "Formation energy: −1.255 eV per atom, from grey As (space group R-3m) and O₂ molecules.", "Magnetism: no moments.", "r²SCAN had relaxed the crystal to 16.30 Å³ per atom.", "Band gap (B3LYP): 5.97 eV, direct, at Γ. On this structure r²SCAN's gap is 4.80 eV, and direct."], "on_the_method": {"caveats": ["Its layers, chains or molecules are all but unbound in this functional, so its volume probably depends on where the relaxation stopped."]}}, "run_times": {"this_calculation": ["r²SCAN single point, 2 runs (20 atoms): 8 s (10 k-points) and 48 s (30 k-points, spin-polarised) on 4 vCPUs (AMD EPYC).", "r²SCAN single point (20 atoms, 70 k-points): 15 s on 16 vCPUs (AMD EPYC).", "r²SCAN relaxation, 2 runs (20 atoms): 13 s (112 k-points, 2 steps) and 46 s (30 k-points, 9 steps) on 16 vCPUs (AMD EPYC).", "B3LYP relaxation, 2 runs (20 atoms): 2.0 min (10 k-points, 2 steps) and 33 min (12 k-points, 41 steps) on 16 vCPUs (AMD EPYC).", "r²SCAN single point with band energies (20 atoms, 20 k-points, bands at 59 k-points): 15 s on 16 vCPUs (AMD EPYC).", "r²SCAN single point with band energies (20 atoms, 20 k-points, bands at 5 k-points): 12 s on 4 vCPUs (AMD EPYC).", "B3LYP single point with band energies (20 atoms, 12 k-points, bands at 2 k-points): 64 s on 16 vCPUs (AMD EPYC).", "Together these used 10 vCPU-hours."]}}